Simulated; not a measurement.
{"formula": "InBr", "space_group": "I4_1/amd", "property": "effective masses", "method": {"name": "r²SCAN+rVV10 without spin–orbit coupling or phonons, as the bare bands' conductivity masses, averaged over each edge's carriers at 300 K", "program": "The DFT code and BoltzTraP2 26.3.1", "known_error": "In our tests against HSE06 with spin–orbit coupling, r²SCAN's mean masses were 8% off for the electrons of 12 semiconductors and 13% off for the holes of nine, which were mostly too light."}, "notes": ["A carrier's mass is the harmonic mean over directions.", "The distance to the next band is the least at one k-point, among the states within 0.1 eV of the edge.", "Spin–orbit coupling on its heavy atoms can change the masses markedly.", "Coordinates of k are in the reciprocal axes of the conventional cell.", "The remaining notes are on the crystal's structure and ground state.", "The gap of a halide in r²SCAN+rVV10 is typically 25 to 35% too narrow, by our tests."], "values": {"electron_mass_mₑ": 0.28, "electron_masses_by_direction_mₑ": {"in the ab plane": 0.25, "along c": 0.35}, "electron_density_of_states_mass_mₑ": 0.69, "effective_density_of_conduction_states_at_300_K_per_cm3": 1.4e+19, "conduction_bottom_at": "near k = (0.35, 0, 0.94)", "distance_to_the_next_conduction_band_eV": 1.05, "hole_mass_mₑ": 0.38, "hole_masses_by_direction_mₑ": {"in the ab plane": 0.26, "along c": 16}, "hole_density_of_states_mass_mₑ": 1.5, "effective_density_of_valence_states_at_300_K_per_cm3": 4.4e+19, "valence_top_at": "near k = (0.48, 0, 0)", "distance_to_the_next_valence_band_eV": 0.76}, "structure": {"origin_choice": 2, "cell": {"a": 4.516, "c": 24.469}, "sites": [["In", "8e", 0, 0.25, 0.0523], ["Br", "8e", 0, 0.25, 0.1742]], "relaxed_in": "r²SCAN+rVV10", "starting_structure": "a calculated one from the Alexandria database"}, "ground_state": {"method": "r²SCAN+rVV10", "program": "dft", "energy_above_hull_meV_per_atom": 0, "magnetic_order": "none"}, "notes_on_the_results": {"notes": ["The remaining notes are on the crystal's structure and ground state.", "The crystal's relaxation began in space group C2/c with 8 atoms in the primitive cell, and ended within 0.03 Å of the higher symmetry of space group I4_1/amd."]}, "run_times": {"this_property": ["r²SCAN+rVV10 single point with band energies, 5 runs (8 atoms, 48 k-points): from 9 s (bands at 70 k-points) to 22 s (bands at 320 k-points) on 16 vCPUs (Intel Xeon), summing to 73 s.", "r²SCAN+rVV10 single point with band energies, 2 runs (8 atoms, 48 k-points): 10 s (bands at 28 k-points) and 13 s (bands at 2 k-points) on 4 vCPUs (Intel Xeon).", "BoltzTraP2, band interpolation and Boltzmann transport (8 atoms, 2 bands, 585 irreducible k-points): 24 s on 4 vCPUs (AMD EPYC).", "Together these used 23 vCPU-minutes."]}}